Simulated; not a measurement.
{"formula": "RbMgScCl6", "space_group": "P-31c", "property": "spin–orbit splittings at the band edges", "method": {"name": "r²SCAN with spin–orbit coupling", "program": "dft", "known_error": "In our tests on 11 semiconductors with no atom heavier than tellurium, r²SCAN's split-off energies were typically 5% under the measured ones (in Carrier and Wei, arXiv:cond-mat/0403409), while its gaps are usually too narrow, and its spin splittings have had only one test against measurement (Sakano et al., arXiv:1205.3005)."}, "notes": ["The bands, and so the gap, were made self-consistent with spin–orbit coupling, with no atom moved.", "The crystal has an inversion, which with time reversal keeps every level twofold, so no band's spins are split.", "The remaining notes are on the crystal's structure and ground state.", "The gap of a halide in r²SCAN+rVV10 is typically 25 to 35% too narrow, by our tests."], "values": {"r²SCAN_gap_without_the_coupling_eV": 4.61, "r²SCAN_gap_with_the_coupling_eV": 4.6, "valence_top_at": "Γ", "conduction_bottom_at": "Γ", "valence_spin_splitting_meV": 0, "valence_spin_splitting_coefficient_α_eV_Å": 0, "conduction_spin_splitting_meV": 0, "conduction_spin_splitting_coefficient_α_eV_Å": 0}, "structure": {"cell": {"a": 6.474, "c": 14.372}, "sites": [["Rb", "2b", 0, 0, 0], ["Mg", "2c", "1/3", "2/3", 0.25], ["Sc", "2d", "2/3", "1/3", 0.25], ["Cl", "12i", 0.0008, 0.3717, 0.6507]], "relaxed_in": "r²SCAN+rVV10", "starting_structure": "a calculated one from the Alexandria database"}, "ground_state": {"method": "r²SCAN+rVV10", "program": "dft", "energy_above_hull_meV_per_atom": 15, "magnetic_order": "none"}, "notes_on_the_results": {"notes": ["Without the coupling, neither edge is a threefold level that lies clear of the other bands, so no split-off energy is given."]}, "run_times": {"this_property": ["r²SCAN single point, 2 runs (18 atoms): 13 s (32 k-points) and 14 s (108 k-points) on 4 vCPUs (AMD EPYC).", "r²SCAN single point with band energies, 2 runs (18 atoms, 32 k-points): 6 s (bands at 22 k-points) and 9 s (bands at 38 k-points) on 16 vCPUs (AMD EPYC).", "r²SCAN single point with band energies (18 atoms, 32 k-points, bands at 12 k-points): 13 s on 4 vCPUs (AMD EPYC).", "r²SCAN+SOC single point with band energies (18 atoms, 32 k-points, with a search for the band edges over many further k-points): 13 s on 16 vCPUs (Intel Xeon).", "Together these used 10 vCPU-minutes."]}}